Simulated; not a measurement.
{"formula": "CoPd8", "space_group": "I4/mmm", "property": "optical response and colour of a metal", "method": {"name": "r²SCAN", "program": "dft", "known_error": "In our tests on 21 metals, its reflectance near 633 nm missed the measured one by 4 percentage points in the median, but by 19 to 28 in copper, TiN and AuAl₂, and in an earlier test by 38 in VN."}, "notes": ["The spectrum is that of independent particles, without local fields or spin–orbit coupling. The free electrons' damping isn't calculated, but taken as 0.1 eV. The transitions between bands are smeared by 0.1 eV, and their lifetimes, which would smooth peaks and dips, are left out.", "A reflectance is a flat surface's at normal incidence, and the colour is that of its mirror reflection in daylight. They and ε are means over polarisations. The film is free-standing and has that mean ε, and the sunlight is AM1.5G. The sphere is far smaller than the wavelength, and a value for a range is a mean over photon energy.", "These are the figures of the magnetic order that is given, and can change much with that order. The plasma energy and colour can be far off if the moments are false.", "The lowest plasmon is taken as the first energy at which ε₁ rises through zero with an ε₂ under 2, or under 5 if that zero is sharp. The strongest peak of energy loss can lie far higher.", "The remaining notes are on the crystal's structure and ground state.", "r²SCAN can give a metal moments that are too large, or that the real one lacks, and can choose the wrong order."], "structure": {"cell": {"a": 8.248, "c": 3.873}, "sites": [["Co", "2a", 0, 0, 0], ["Pd", "8h", 0.3368, 0.3368, 0], ["Pd", "8i", 0.3296, 0, 0]], "relaxed_in": "r²SCAN", "starting_structure": "a calculated one from the Open Quantum Materials Database"}, "values": {"unscreened_plasma_energy_of_free_electrons_eV": 5.88, "polarisation_of_plasmon_and_onset": "none, as they are those of the mean ε", "lowest_plasmon_eV": 7.87, "interband_onset_eV": null, "reflectance_percent": {"450 nm": 67, "550 nm": 70, "633 nm": 72, "650 nm": 72}, "permittivity_at_633_nm": {"ε1": -17, "ε2": 22}, "interband_ε2": {"0.5 eV": 77, "0.75 eV": 58, "1 eV": 44, "1.25 eV": 37, "1.5 eV": 31, "2 eV": 21, "3 eV": 10, "5 eV": 5.1}, "plasmonic_quality_−ε1/ε2_at_633_nm": 0.76, "colour_CIELAB": {"L*": 87, "a*": 1, "b*": 3, "C*": 3}, "sunlight_absorbed_by_an_opaque_piece_percent": 26, "daylight_through_a_10_nm_film_percent": 21, "width_of_hyperbolic_range_eV": 0.0, "absorption_of_a_small_sphere_in_water_um2_per_um3": {"400 to 700 nm": 14, "700 to 1350 nm": 3.1}, "mean_interband_ε2_from_800_to_2500_nm": 47}, "ground_state": {"method": "r²SCAN", "program": "dft", "energy_above_hull_meV_per_atom": 0, "magnetic_order": "ferromagnetic"}, "notes_on_the_results": {"notes": ["The free electrons' plasma energy is 5.88 eV (5.8 across c and 6.0 along c). With the transitions between bands, the lowest plasmon lies at 7.87 eV, where the mean ε₁ rises through zero and ε₂, with the free electrons' part, is 1.6.", "The mean ε₂ of the transitions between bands is already over 1 at 0.3 eV, the lowest energy that is looked at, so no onset is given. A clear window, in which it stays under 1 just above the plasmon, is looked for only where the plasmon lies under 5 eV.", "The absorption of a small sphere of it in water has no strong, clear peak between 0.5 and 5 eV, but rises to 104 μm² per μm³ by 5 eV. The sphere's plasmon needs ε₁ near −3.5 and a small ε₂."]}, "run_times": {"this_property": ["r²SCAN single point with independent-particle optics (9 atoms, 648 k-points, 86 empty bands, spin-polarised): 59 min on 4 vCPUs (AMD EPYC)."]}}